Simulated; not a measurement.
{"formula": "SrPdGa", "space_group": "P6_3/mmc", "property": "optical response and colour of a metal", "method": {"name": "r²SCAN", "program": "dft", "known_error": "In our tests on 21 metals, its reflectance near 633 nm missed the measured one by 4 percentage points in the median, but by 19 to 28 in copper, TiN and AuAl₂, and in an earlier test by 38 in VN."}, "notes": ["The spectrum is that of independent particles, without local fields or spin–orbit coupling. The free electrons' damping isn't calculated, but taken as 0.1 eV. The transitions between bands are smeared by 0.1 eV, and their lifetimes, which would smooth peaks and dips, are left out.", "The lowest plasmon is taken as the first energy at which ε₁ rises through zero with an ε₂ under 2, or under 5 if that zero is sharp. The strongest peak of energy loss can lie far higher."], "values": {"unscreened_plasma_energy_of_free_electrons_eV": 5.5, "least_unscreened_plasma_energy_over_polarisations_eV": 4.12, "polarisation_of_plasmon_and_onset": "across c", "lowest_plasmon_eV": 6.43, "interband_onset_eV": null, "reflectance_percent": {"450 nm": 61, "550 nm": 64, "633 nm": 60, "650 nm": 60}, "permittivity_at_633_nm": {"ε1": -10, "ε2": 5.8}, "dip_in_reflectance": {"wavelength_nm": 400, "reflectance_percent": 34}, "interband_ε2": {"0.5 eV": 68, "0.75 eV": 20, "1 eV": 8.5, "1.25 eV": 16, "1.5 eV": 16, "2 eV": 5.1, "3 eV": 5.1, "5 eV": 2.5}, "plasmonic_quality_−ε1/ε2_at_633_nm": 1.8, "colour_CIELAB": {"L*": 83, "a*": -5, "b*": 4, "C*": 6}, "sunlight_absorbed_by_an_opaque_piece_percent": 32, "daylight_through_a_10_nm_film_percent": 47, "width_of_hyperbolic_range_eV": 0.29, "absorption_of_a_small_sphere_in_water_um2_per_um3": {"400 to 700 nm": 35, "700 to 1350 nm": 9.9}, "mean_interband_ε2_from_800_to_2500_nm": 21}, "structure": {"cell": {"a": 4.349, "c": 8.995}, "sites": [["Sr", "2a", 0, 0, 0], ["Pd", "2c", "1/3", "2/3", 0.25], ["Ga", "2d", "1/3", "2/3", 0.75]], "relaxed_in": "r²SCAN", "starting_structure": "a calculated one from the Alexandria database"}, "ground_state": {"method": "r²SCAN", "program": "dft", "energy_above_hull_meV_per_atom": 35, "magnetic_order": "none"}, "notes_on_the_results": {"notes": ["A reflectance is a flat surface's at normal incidence, and the colour is that of its mirror reflection in daylight. They and ε are means over polarisations. The film is free-standing, and the sunlight is AM1.5G. The sphere is far smaller than the wavelength, and a value for a range is a mean over photon energy. The dip is the lowest clear local minimum from 390 to 750 nm, and its place is only rough.", "The crystal is so anisotropic that the film is calculated from the whole tensor of ε, and not from its mean. The film's value is the daylight that passes through flat grains which are much wider than the wavelength, averaged over all their orientations, for unpolarised light that falls face on. A single crystal 10 nm thick would pass 38 to 54%, depending on its orientation. A film whose grains are far smaller than its thickness would pass 48%, by Bruggeman's effective medium. We haven't tested either model of the grains against a measured film, and grains of a size between them can give a value outside both.", "The free electrons' plasma energy is 5.50 eV (6.1 across c and 4.1 along c). The plasmon is given for light polarised across c, where the crystal conducts best. With the transitions between bands, the lowest plasmon lies at 6.43 eV, where that polarisation's ε₁ rises through zero and ε₂, with the free electrons' part, is 2.0. By axis, the lowest plasmons are: 6.43 eV across c and none under 8 eV (a zero at 1.75 eV is too damped) along c.", "Up to 8 eV, the mean ε₂ of the transitions between bands has local peaks of 21 at 1.4 eV and 7.3 at 3.5 eV. For light polarised across c, the ε₂ of the transitions between bands is already over 1 at 0.3 eV, the lowest energy that is looked at, so no onset is given. A clear window, in which it stays under 1 just above the plasmon, is looked for only where the plasmon lies under 5 eV.", "At 633 nm, by axis, ε is −16 + 7.3i across c and 2.4 + 2.8i along c. Depending on the polarisation, it reflects 83% across c and 15% along c, a contrast of 68 points.", "Between 0.5 and 5 eV, a small sphere of it in water absorbs with its most prominent peak at 2.80 eV, where its cross-section for each volume is 110 μm² per μm³ and ε is −3.5 + 1.9i for the polarisation that absorbs most. The sphere's plasmon needs ε₁ near −3.5 and a small ε₂.", "From 2.00 eV to 2.29 eV the crystal is hyperbolic: ε₁ is negative for one polarisation and positive for another, and in both larger in size than ε₂. The loss matters least at 2.12 eV, where ε is −13 + 5.1i across c and 4.5 + 3.7i along c. Its lower end is set by the positive ε₁, and just beyond it ε is 2.9 + 2.9i along c. Its upper end is set by the positive ε₁, and just beyond it ε is 5.5 + 5.5i along c.", "The remaining notes are on the crystal's structure and ground state.", "The crystal lies 35 meV per atom above another structure of this formula, one built by analogy with a form of LaNiGa, in space group P2_1/c."]}, "run_times": {"this_property": ["r²SCAN single point with independent-particle optics (6 atoms, 500 k-points, 105 bands, k·p interpolation between the k-points): 63 s on 4 vCPUs (Intel Xeon)."]}}